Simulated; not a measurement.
{"formula": "Er5Ir4Si10", "space_group": "P4/mbm", "property": "electric field gradients and quadrupole couplings", "method": {"name": "r²SCAN", "program": "our DFT code", "known_error": "These runs use's own PAW data, which differ from the ground state's."}, "notes": ["The gradients are for atoms at rest. Vzz is the tensor's principal value of largest size. A coupling is the size of eQVzz/h, for the isotope's tabulated quadrupole moment Q (Stone, IAEA, INDC(NDS)-0833, 2021). A site's number counts its element's sites in the structure's order.", "Spin–orbit coupling is left out, which can move the gradients at and beside Ir. In our tests it moved some heavy elements' by next to nothing, and Bi's in Bi₂Se₃ by over half.", "In our tests on five metals of lanthanides with 4f in the core, each relaxed in both codes, our DFT code's and VASP's gradients at atoms other than the lanthanide and Pt differed by up to a quarter, and small ones and their asymmetries by more.", "Any hyperfine field from the 4f moments of Er is left out.", "The remaining notes are on the crystal's structure and ground state.", "Er is calculated as trivalent, with its 4f electrons held in the core, so their moment and levels are left out. Its PAW file is pslibrary's, regenerated with an added f projector that was set by agreement with VASP.", "The ground state's values with spin–orbit coupling are our DFT code's without it, plus the changes that VASP finds in r²SCAN, since our DFT code can't add it with our PAW files that hold 4f electrons in the core."], "caution": "Some of these results are doubtful; see the notes after them.", "values": {"sites": {"Er1": {"Vzz_1e21_V_per_m2": null}, "Er2": {"Vzz_1e21_V_per_m2": null}, "Er3": {"Vzz_1e21_V_per_m2": null}, "Ir": {"Vzz_1e21_V_per_m2": -8.27, "asymmetry": 0.53, "Vzz_axis": "at right angles to c", "isotope": "191Ir", "quadrupole_coupling_size_MHz": 163, "highest_NQR_line_MHz": 85.3}, "Si1": {"Vzz_1e21_V_per_m2": -1.54, "asymmetry": 0.72}, "Si2": {"Vzz_1e21_V_per_m2": -4.65, "asymmetry": 0.16}, "Si3": {"Vzz_1e21_V_per_m2": 6.4, "asymmetry": 0.37}}}, "structure": {"cell": {"a": 12.543, "c": 4.222}, "sites": [["Er", "2a", 0, 0, 0], ["Er", "4h", 0.1148, 0.6148, 0.5], ["Er", "4h", 0.3253, 0.8253, 0.5], ["Ir", "8i", 0.0199, 0.2448, 0], ["Si", "4g", 0.4336, 0.9336, 0], ["Si", "8i", 0.1642, 0.7986, 0], ["Si", "8j", 0.0028, 0.1564, 0.5]], "relaxed_in": "r²SCAN", "starting_structure": "a calculated one from the Materials Project"}, "ground_state": {"method": "r²SCAN", "program": "our DFT code", "energy_above_hull_meV_per_atom": 12, "magnetic_order_without_4f_moments": "none"}, "notes_on_the_results": {"notes": ["In 10²¹ V/m², Vzz comes out as +14.3 (asymmetry 0.00) at Er1, +7.1 (asymmetry 0.96) at Er2 and +10.7 (asymmetry 0.27) at Er3. That isn't given as a value, since the 4f electrons are frozen as a round shell, which leaves out their own gradient.", "By Löwdin's projections in our DFT code, Ir's d orbitals hold 8.08 electrons, and dxy + dx²−y² − (dxz + dyz)/2 − dz² is −0.02, with z along the axis of Vzz. These counts move charge from anions to cations, so they compare only between sites with like neighbours, and to about 0.03 electron. A positive imbalance makes Vzz more positive, but uneven p orbitals, which aren't counted, often outweigh it.", "The gradient at Ir is less sure than the known error says.", "At Si1, Si2 and Si3, a coarser mesh of k-points may change the gradient by up to a quarter, or by 0.04 × 10²¹ V/m² where it is small.", "Where the asymmetry is near 1, Vzz's sign and axis say little."]}, "run_times": {"this_property": ["Our DFT code, r²SCAN single point with electric field gradients (38 atoms, 144 k-points): 2.2 min on 4 vCPUs (Intel Xeon).", "Our DFT code, r²SCAN single point with electric field gradients on a coarser k-mesh as a check (38 atoms, 80 k-points): 58 s on 4 vCPUs (Intel Xeon).", "Our DFT code, r²SCAN single point (38 atoms, 144 k-points): 49 s on 16 vCPUs (AMD EPYC).", "Together these used 26 vCPU-minutes."]}}